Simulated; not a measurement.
{"formula": "Cu3AsSe2S2", "space_group": "Fmm2", "property": "phonon spectrum", "method": {"name": "harmonic phonons by finite displacements in r²SCAN", "program": "The DFT code for the forces and phonopy 4.13 for the dynamical matrices, with our own scripts for the force constants, their interpolation and the sums", "known_error": "In our tests on crystals that r²SCAN makes metals without moments, the entropy at 298 K was typically 2% from the measured one and at worst 13% too low (13 crystals), the highest optical frequency at Γ, without any longitudinal shift, typically 4% and at worst 14% (14), and the zone's boundary wasn't tested. Those tests had phonopy's usual interpolation, and not this one, which hasn't been tested against measurement. It's least sure for the softest sound waves, which it can make too stiff or too soft, and so for the displacements, above all in layers, chains or molecules."}, "notes": ["The force constants are from frozen waves at 5 distinct wavevectors, on a superlattice that is at least 10 Å across.", "The electrons are smeared by 0.15 eV, which weakens any anomaly that comes from the Fermi surface.", "The sums over the modes are given whether or not the crystal survives to each temperature, and leave out anharmonicity, thermal expansion and the electrons' part.", "The k-points can move a metal's low modes far: in our tests a denser mesh raised one by half in one metal, and made a large imaginary one real in another.", "An instability that the Fermi surface causes between the calculated wavevectors could be missed, as could a weak one to a uniform strain.", "The Debye temperature is that of a Debye spectrum with the same mean frequency, and can lie far from the usual one, which rests on the sound waves.", "Wavevectors q are in the reciprocal axes of the conventional cell.", "The remaining notes are on the crystal's structure and ground state.", "r²SCAN puts Cu's and Ag's filled d levels too high, so such a compound's gap is typically 0.6 to 1.1 eV too narrow, and can close."], "caution": "Some of these results are doubtful; see the notes after them.", "values": {"has_imaginary_modes": false, "highest_frequency_cm-1": 320, "optical_frequencies_at_gamma_cm-1": [64, 69, 80, 94, 101, 104, 141, 152, 164, 180, 181, 188, 196, 201, 235, 262, 264, 273, 276, 287, 313], "frequencies_at_zone_boundary_cm-1": {"q = (0, 0, 1)": [45, 54, 65, 68, 72, 77, 85, 95, 117, 125, 141, 164, 178, 183, 186, 203, 204, 238, 262, 269, 281, 287, 297, 316], "q = (0, 1, 0)": [47, 58, 58, 64, 64, 74, 77, 99, 135, 138, 143, 147, 181, 182, 183, 202, 212, 232, 254, 262, 272, 277, 296, 313], "q = (1, 0, 0)": [49, 58, 59, 62, 64, 66, 78, 95, 133, 135, 145, 154, 178, 187, 188, 197, 203, 241, 261, 267, 277, 280, 297, 320], "q = (1/2, 1/2, 1/2)": [59, 62, 65, 69, 79, 90, 96, 102, 127, 129, 146, 153, 180, 189, 190, 192, 199, 236, 259, 264, 284, 286, 296, 304]}, "dispersion_cm-1": {"(ζ, 0, 0)": {"ζ = 0": [0, 0, 0, 64, 69, 80, 94, 101, 104, 141, 152, 164, 180, 181, 188, 196, 201, 235, 262, 264, 273, 276, 287, 313], "ζ = 1/4*": [25, 28, 49, 64, 76, 78, 92, 95, 108, 140, 150, 161, 182, 185, 188, 194, 202, 236, 260, 272, 272, 275, 286, 314], "ζ = 1/2*": [44, 52, 62, 72, 72, 85, 85, 100, 107, 138, 148, 156, 186, 187, 188, 189, 203, 238, 260, 267, 278, 281, 286, 317], "ζ = 3/4*": [55, 58, 61, 64, 70, 75, 77, 95, 126, 135, 146, 154, 181, 187, 187, 194, 204, 240, 258, 272, 276, 280, 293, 320], "ζ = 1": [49, 58, 59, 62, 64, 66, 78, 95, 133, 135, 145, 154, 178, 187, 188, 197, 203, 241, 261, 267, 277, 280, 297, 320]}, "(0, ζ, 0)": {"ζ = 0": [0, 0, 0, 64, 69, 80, 94, 101, 104, 141, 152, 164, 180, 181, 188, 196, 201, 235, 262, 264, 273, 276, 287, 313], "ζ = 1/4*": [25, 29, 51, 66, 70, 79, 95, 100, 100, 140, 152, 162, 181, 181, 186, 198, 203, 236, 262, 264, 276, 280, 287, 308], "ζ = 1/2*": [41, 53, 64, 71, 76, 90, 91, 93, 100, 140, 152, 156, 179, 182, 186, 200, 205, 236, 260, 262, 276, 290, 294, 294], "ζ = 3/4*": [47, 60, 66, 67, 73, 74, 78, 100, 121, 141, 148, 149, 179, 182, 186, 202, 209, 234, 256, 262, 274, 281, 294, 308], "ζ = 1": [47, 58, 58, 64, 64, 74, 77, 99, 135, 138, 143, 147, 181, 182, 183, 202, 212, 232, 254, 262, 272, 277, 296, 313]}, "(0, 0, ζ)": {"ζ = 0": [0, 0, 0, 64, 69, 80, 94, 101, 104, 141, 152, 164, 180, 181, 188, 196, 201, 235, 262, 264, 273, 276, 287, 313], "ζ = 1/4*": [20, 21, 35, 64, 69, 78, 92, 99, 102, 141, 151, 164, 181, 181, 188, 197, 202, 236, 261, 266, 276, 276, 288, 313], "ζ = 1/2*": [35, 38, 62, 67, 70, 74, 87, 95, 99, 141, 147, 164, 180, 182, 187, 200, 203, 236, 261, 269, 277, 281, 292, 314], "ζ = 3/4*": [43, 50, 62, 70, 72, 81, 86, 96, 99, 137, 141, 164, 178, 183, 186, 202, 203, 237, 262, 269, 280, 285, 296, 315], "ζ = 1": [45, 54, 65, 68, 72, 77, 85, 95, 117, 125, 141, 164, 178, 183, 186, 203, 204, 238, 262, 269, 281, 287, 297, 316]}}, "density_of_states": {"bin_width_cm-1": 20, "percent_of_modes": [0, 1, 6, 15, 10, 3, 6, 8, 3, 15, 4, 4, 3, 9, 9, 4, 0]}, "mean_frequency_cm-1": 167, "mean_frequency_by_element_cm-1": {"Cu": 123, "As": 177, "Se": 149, "S": 246}, "debye_temperature_of_the_mean_frequency_K": 321, "widest_gap_cm-1": 20, "branch_groups": [{"branches": 12, "range_cm-1": [0, 164], "kinetic_energy_percent": {"Cu": 58, "Se": 22, "As": 12}}, {"branches": 5, "range_cm-1": [178, 212], "kinetic_energy_percent": {"Se": 60, "Cu": 28}}, {"branches": 1, "range_cm-1": [232, 241], "kinetic_energy_percent": {"As": 59, "Se": 29}}, {"branches": 6, "range_cm-1": [251, 320], "kinetic_energy_percent": {"S": 78, "As": 11}}], "zero_point_energy_meV_per_atom": 31.1, "vibrational_free_energy_meV_per_atom": {"50 K": 30, "100 K": 26, "200 K": 6, "298 K": -26, "600 K": -164, "1000 K": -406}, "vibrational_entropy_J_per_K_mol_atoms": {"50 K": 4.5, "100 K": 12.6, "200 K": 25.8, "298 K": 34.9, "600 K": 51.7, "1000 K": 64.3}, "isochoric_heat_capacity_J_per_K_mol_atoms": {"50 K": 8.0, "100 K": 15.7, "200 K": 21.7, "298 K": 23.4, "600 K": 24.5, "1000 K": 24.8}, "isochoric_specific_heat_at_298_K_J_per_g_K": 0.383, "mean_on_site_force_constant_N_per_m": {"Cu": 71, "As": 167, "Se": 122, "S": 125}, "rms_displacement_along_one_axis_at_298_K_Å": {"Cu": 0.124, "As": 0.089, "Se": 0.1, "S": 0.1}, "rms_displacement_along_one_axis_at_0_K_Å": {"Cu": 0.052, "As": 0.041, "Se": 0.043, "S": 0.052}, "rms_displacement_by_axis_at_298_K_Å": {"Cu": {"a": 0.127, "b": 0.122, "c": 0.124}, "As": {"a": 0.091, "b": 0.088, "c": 0.088}, "Se": {"a": 0.105, "b": 0.095, "c": 0.099}, "S": {"a": 0.099, "b": 0.1, "c": 0.101}}}, "structure": {"cell": {"a": 7.592, "b": 7.703, "c": 10.787}, "sites": [["Cu", "4a", 0, 0, 0], ["Cu", "8b", 0.25, 0.25, 0.2241], ["As", "4a", 0, 0, 0.4894], ["Se", "8c", 0, 0.245, 0.8598], ["S", "8d", 0.2529, 0, 0.1151]], "relaxed_in": "r²SCAN", "starting_structure": "a calculated one from the Open Quantum Materials Database"}, "ground_state": {"method": "r²SCAN", "program": "dft", "energy_above_hull_meV_per_atom": 28, "magnetic_order": "none"}, "notes_on_the_results": {"notes": ["For the interpolation, each force constant is shared among its pair's periodic images, with weights that fall as the seventh power of their distance, and the shares are then adjusted to meet Born and Huang's conditions of rotational invariance and zero stress. That leaves the modes at the superlattice's own wavevectors as they were calculated.", "The zone's boundary is listed only where a wave doubles the cell. The softest mode there has 52% of its kinetic energy on Cu and 45% on Se, and moves the atoms mostly along a. Cu moves furthest.", "It's calculated as a metal, without LO–TO splitting, so if the real crystal has a gap, the top of each band of modes may be too low.", "The dispersion's lines are in the reciprocal axes of the conventional cell, and run from Γ up to the wave that doubles the primitive cell. A point with * is interpolated, which is least sure for the lowest branches, and can make a real mode imaginary, or an imaginary one real."]}, "run_times": {"this_property": ["r²SCAN single point (8 atoms, 600 k-points): 54 s on 4 vCPUs (AMD EPYC).", "r²SCAN single point, 62 runs: from 24 s (8 atoms, 600 k-points) to 2.1 min (16 atoms, 300 k-points) on 16 vCPUs, summing to 53 min.", "phonopy, phonon spectrum and thermal properties from given force constants (8 atoms): 2 s on 4 vCPUs (AMD EPYC).", "phonopy, phonon spectrum and thermal properties from given force constants (8 atoms): 2 s on 1 vCPU (Intel Xeon).", "phonopy, phonon density of states from given force constants (8 atoms): 1 s on 1 vCPU (Intel Xeon).", "phonopy, phonon dispersion from given force constants (8 atoms): 1 s on 1 vCPU (Intel Xeon).", "Together these used 14 vCPU-hours."]}}